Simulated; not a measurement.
{"property": "adsorption energy", "adsorbate": "GaEt3", "adsorbate_name": "triethylgallium", "adsorbate_formula": "C6H15Ga", "surface": "bare cubic TaN(100), distorted", "series": ["Adsorption of compounds of Ga on bare cubic TaN(100), distorted, changing the ligands"], "definition": "The energy of the slab with one adsorbate, less those of the relaxed clean slab and the free adsorbate, so that a negative one means binding. It has no zero-point, thermal or spin–orbit term.", "method": "Plane-wave PAW DFT, with a dipole correction and Gaussian smearing of 0.2 eV, extrapolated to none. r²SCAN+rVV10 relaxed the slabs at a cutoff of 570 eV with a Γ-centred 3×3 mesh. rev-vdW-DF2 and vdW-DF2 each relaxed the lowest structure and its references again, with no search of its own (so a looser form may be lower in it) and with the slab scaled to its own lattice, at 510 eV (570 for vdW-DF2). The free adsorbate is in a box, at Γ with 0.01 eV of smearing, relaxed from a conformer that the learned potential OrbMol chose. The DFT code's cutoffs are the middle of a smooth edge, and its single points have its search for lower electronic states. The slab's runs have no spin.", "slab": "The slab was cut from the bulk crystal, with 3 atomic layers. The lowest is held at the bulk's places. The best arrangements from annealing with the learned potential PET-MAD-S were at most 0.01 eV lower in DFT. Its cell has 48 Ta and 48 N, and one adsorbate on one side, which is 0.65 per nm².", "search": "The learned potential PET-MAD with D3 and another learned potential proposed poses from 240 starts and 48 further moves. DFT took a few steps in 10 trials, and went on to relax 4. The search was for the whole molecule, and didn't look for its reactions, whose products may lie much lower. Starts were put in contact, so a barrier may lie between the gas and a structure here.", "known_errors": "Against 5 measured energies of small molecules on RuO₂, IrO₂ and TiN, r²SCAN+rVV10 failed our check. It missed them by 0.47 eV on average (41% of their mean), mostly binding too strongly. The other methods' errors in the energies were 31% in rev-vdW-DF2, 17% in vdW-DF2 and 36% in RPBE. None of those adsorbates had Ga. Against the RPA on its own structures, on Cu, Ru, Mo and TiN, r²SCAN+rVV10 bound molecules more strongly by 0.42 eV on average (44%, in 38 cases), and atoms and radicals by 0.45 eV (12%, in 17). rev-vdW-DF2 did so by 21% and 13%. In 70 random cases, two searches that were at least as thorough as this one differed by over 0.05 eV in five (by up to 1.2 eV, or about 50%), and in a sixth only one of them found a minimum with the molecule whole. So a lower structure is missed in a few per cent or more. In 25 cases, 1.3 to 2 times the area moved the energy by 0.02 eV on average (1%), and 0.19 at most. On ten metallic faces two more held layers moved CO's and O's energies by 0.06 eV on average (2%), and by 0.13 at most. ", "notes": ["Real cubic TaN has vacancies. This perfect, thin slab distorts, which lifts one top N in four and lowers the energy by about 0.17 eV for each top Ta. That pattern is this cell's, not a measured one, and an adsorbate can change it.", "The energies here count from a higher, metastable form."], "adsorption_energy_eV": {"r²SCAN+rVV10": -1.96, "rev-vdW-DF2": -1.46, "vdW-DF2": -1.03}, "agreement": "The 3 functionals agree on the sign. They span 0.93 eV, or 47% of r²SCAN+rVV10's value.", "log10_of_the_desorption_rate_per_s": {"about": "Only an estimate, which takes the binding energy for the barrier. Its prefactor of 1e16 per second is assumed, and could be off by two or three powers of ten. Each 0.1 eV of error in the energy is about another, and r²SCAN+rVV10 mostly binds too strongly, so the true rate is probably higher, and may lie outside the range. A reaction may come first.", "150 °C": {"r²SCAN+rVV10": -7, "range_over_the_functionals": [-7, 4]}, "300 °C": {"r²SCAN+rVV10": -1, "range_over_the_functionals": [-1, 7]}}, "in_r²SCAN+rVV10": {"geometry": {"about": "A bond here is a distance within 0.4 Å of the sum of two covalent radii, or 0.3 Å with H.", "binding": "Its Ga is bonded to 1 N of the surface; 1 of its C is bonded to 1 Ta of the surface; 1 of its H is bonded to 1 Ta of the surface.", "bonds_to_the_surface": {"adsorbate Ga (which had bonds to 3 C) to surface N (which had bonds to 5 Ta)": {"ang": [2.01], "bond_index_ICOBI": [0.58]}, "adsorbate C (which had bonds to 1 C, 2 H and 1 Ga) to surface Ta (which had 5 N among its neighbours)": {"ang": [2.7], "bond_index_ICOBI": [0.18]}, "adsorbate H (which had bonds to 1 C) to surface Ta (which had 5 N among its neighbours)": {"ang": [2.26], "bond_index_ICOBI": [0.04]}}, "height_of_its_lowest_C_over_the_outermost_N_ang": 1.99, "its_most_changed_bonds_free_and_adsorbed_ang": {"Ga–C": [[1.971, 2.079], [1.971, 2.01], [1.971, 1.984]], "C–H": [[1.092, 1.106], [1.096, 1.107], [1.092, 1.098], [1.092, 1.097]]}, "angles_free_and_adsorbed_deg": {"at its bonded Ga": [[119.9, 120.0, 120.0], [106.6, 112.5, 122.2]]}, "largest_move_in_the_slab_but_for_H_ang": {"N": 0.2}, "shortest_distance_to_its_periodic_images_ang": 5.92}, "parts_of_the_energy_eV": {"straining_the_slab": 0.15, "straining_the_adsorbate": 0.72, "between_its_periodic_images_without_the_slab": 0.0, "joining_the_two_in_those_shapes": -2.83}, "rVV10's_term_within_the_whole_eV": -0.77, "bader_charges_e": {"net_on_the_adsorbate's_atoms": -0.13, "at_its_closest_bonds_before_and_after": {"adsorbate Ga (which had bonds to 3 C)": [1.26, 1.34], "surface N (which had bonds to 5 Ta)": [-1.67, -1.68], "adsorbate C (which had bonds to 1 C, 2 H and 1 Ga)": [-0.36, -0.46], "adsorbate H (which had bonds to 1 C)": [-0.02, -0.04]}}, "dipole_of_the_free_adsorbate_debye": 0.01, "work_function_clean_and_covered_eV": [3.35, 3.18], "d_band_centre_of_the_clean_site_from_the_fermi_level_eV": {"Ta": 0.56}, "other_relaxed_structures": [{"binding": "Its Ga is bonded to 1 N of the surface; 2 of its H are each bonded to 1 Ta of the surface; 2 of its C are each bonded to 1 Ta of the surface.", "closest_bonds": ["adsorbate Ga (which had bonds to 3 C) to surface N (which had bonds to 5 Ta), 2.00 Å", "adsorbate H (which had bonds to 1 C) to surface Ta (which had 5 N among its neighbours), 2.24 Å"], "energy_from_the_same_zero_eV": -1.95}, {"binding": "Its Ga is bonded to 1 N of the surface; 1 of its H is bonded to 1 Ta of the surface; 1 of its C is bonded to 1 Ta of the surface.", "closest_bonds": ["adsorbate Ga (which had bonds to 3 C) to surface N (which had bonds to 5 Ta), 2.00 Å", "adsorbate H (which had bonds to 1 C) to surface Ta (which had 5 N among its neighbours), 2.20 Å"], "energy_from_the_same_zero_eV": -1.91}], "structure": {"about": "In Å, from the slab's nearest atom, with z along the outward normal.", "cell_ang": [[12.409, 0.0, 0.0], [0.0, 12.409, 0.0], [0.0, 0.0, 26.0]], "adsorbate": ["Ga 0.71 0.10 1.88", "C -1.68 1.65 2.23", "C -0.86 0.61 2.98", "H -2.51 2.08 2.80", "H -1.07 2.49 1.88", "H -2.18 1.18 1.36", "H -1.48 -0.26 3.24", "H -0.51 1.03 3.93", "C 3.37 1.40 2.37", "C 1.97 1.75 1.85", "H 3.90 0.73 1.68", "H 3.99 2.29 2.52", "H 3.32 0.88 3.33", "H 1.42 2.31 2.62", "H 2.10 2.54 1.10", "C 0.81 -2.70 2.78", "C 1.70 -1.62 2.16", "H 0.41 -2.36 3.74", "H -0.05 -2.93 2.14", "H 1.34 -3.64 2.95", "H 2.24 -2.07 1.30", "H 2.53 -1.38 2.83"], "nearest_atoms_of_the_slab": ["N 0.00 0.00 0.00", "Ta 1.49 1.46 -0.79", "N 3.19 3.14 -0.79", "Ta 1.49 -1.40 -0.85", "Ta -1.36 1.49 -0.86", "N 3.18 -3.07 -0.78", "N -3.08 0.03 -0.75", "N 3.17 0.03 -0.78", "N 0.10 3.16 -0.59", "N 0.09 -3.07 -0.58", "Ta 4.86 1.71 -0.87", "N -3.00 3.13 -0.76", "Ta 1.49 4.83 -0.87", "N 6.24 0.03 -0.56", "Ta -4.71 1.67 -0.89", "Ta 4.85 -1.64 -0.87", "Ta 1.49 -4.73 -0.87", "Ta -1.37 -1.42 -0.88", "Ta -1.37 4.78 -0.89", "N 6.30 3.14 -0.18", "Ta -1.37 -4.69 -0.88"]}}, "as_the_other_functionals_relaxed_it": {"rev-vdW-DF2": {"lattice_longer_by_percent": 0.4, "bond_from_its_Ga_to_N_ang": 2.04}, "vdW-DF2": {"lattice_longer_by_percent": 2.9, "binding": "Its Ga is bonded to 1 N of the surface.", "bond_from_its_Ga_to_N_ang": 2.23, "note": "Relaxed again without the adsorbate, its slab ended 0.05 eV below its first form in this functional, and its energies count from that lower one."}}, "orbital_levels_from_the_vacuum_eV": {"about": "An empty level within 1.2 eV of the vacuum is left out.", "r²SCAN+rVV10": {"free_adsorbate": {"highest_filled": -5.84}}}, "runs_below": "They are those on the slab with its adsorbate, and any that ran out of memory. The references' had like inputs, and are left out with their warnings. The first steps were stopped after six on purpose, which the DFT code can call a failure.", "run_times": ["run in the DFT code that needed more memory, 14 runs: 126 to 328 s each on 8 vCPUs (AMD EPYC).", "relaxations with a learned potential, and not DFT (118 atoms): 25 s on one shared H100.", "search for poses with the learned potential PET-MAD-S 1.6.0 and D3 (118 atoms): 777 s on 16 vCPUs (Intel Xeon).", "r²SCAN+rVV10 first steps from several poses in the DFT code, 3 runs (118 atoms): 1,317 to 2,858 s each on 16 vCPUs (AMD EPYC).", "r²SCAN+rVV10 relaxation, 4 runs (118 atoms): 779 to 1,885 s each on 16 vCPUs (AMD EPYC).", "r²SCAN+rVV10 single point, 4 runs (118 atoms): 781 to 996 s each on 16 vCPUs (AMD EPYC, Intel Xeon).", "rev-vdW-DF2 relaxation (118 atoms): 1,022 s on 16 vCPUs (AMD EPYC).", "rev-vdW-DF2 single point (118 atoms): 202 s on 16 vCPUs (Intel Xeon).", "vdW-DF2 relaxation (118 atoms): 2,388 s on 16 vCPUs (AMD EPYC).", "vdW-DF2 single point (118 atoms): 244 s on 16 vCPUs (AMD EPYC)."]}